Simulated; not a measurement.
{"formula": "C7H7Cl2CuN7", "space_group": "P-1", "property": "effective masses", "method": {"name": "r²SCAN+rVV10 without spin–orbit coupling or phonons, as the bare bands' conductivity masses, averaged over each edge's carriers at 300 K", "program": "The DFT code and BoltzTraP2 26.3.1"}, "notes": ["A carrier's mass is the harmonic mean over directions.", "The distance to the next band is the least at one k-point, among the states within 0.1 eV of the edge.", "A density-of-states mass is that of one band with both spins which would hold as many carriers.", "The moments are held in their order, which a real crystal may have lost at 300 K. Another order, even of nearly the same energy, can halve or double a heavy mass.", "Values are capped at 50 mₑ. A heavier mass is only rough, and the interpolation's noise can make it far too light.", "Coordinates of k are in the reciprocal axes of the conventional cell.", "The remaining notes are on the crystal's structure and ground state.", "Without a U, the gap in r²SCAN+rVV10 of a compound with moments on an open d shell can be several times too narrow.", "r²SCAN+rVV10 can choose the wrong magnetic order, or give one to a crystal that really has none."], "caution": "Some of these results are doubtful; see the notes after them.", "values": {"electron_mass_mₑ": 46, "electron_masses_by_direction_mₑ": {"at 11° from the normal to the bc plane": 29, "at 7° from [01−1]": 43, "at 11° from [011]": "over 50"}, "electron_density_of_states_mass_mₑ": 11, "effective_density_of_conduction_states_at_300_K_per_cm3": 8.9e+20, "conduction_bottom_at": "zone-boundary point k = (0, 0, 0.5)", "distance_to_the_next_conduction_band_of_its_spin_eV": 0.0, "distance_to_the_conduction_bottom_of_the_other_spin_eV": 2.06, "hole_mass_mₑ": 9.4, "hole_masses_by_direction_mₑ": {"at 11° from the normal to the ab plane": 4.2, "at 6° from b": 17, "at 4° from the normal to the bc plane": 46}, "hole_density_of_states_mass_mₑ": 4.9, "effective_density_of_valence_states_at_300_K_per_cm3": 2.7e+20, "valence_top_at": "zone-boundary point k = (0.5, −0.5, 0.5)", "distance_to_the_next_valence_band_of_its_spin_eV": 0.03, "distance_to_the_valence_top_of_the_other_spin_eV": 0.31}, "structure": {"cell": {"a": 6.998, "b": 8.844, "c": 10.189, "alpha": 110.16, "beta": 92.14, "gamma": 105.86}, "sites": [["Cu", "2i", 0.1871, 0.1978, 0.2673], ["C", "2i", 0.02, 0.8213, 0.1946], ["C", "2i", 0.2377, 0.8823, 0.2536], ["C", "2i", 0.3365, 0.774, 0.2732], ["C", "2i", 0.3647, 0.9879, 0.6318], ["C", "2i", 0.3803, 0.7007, 0.6208], ["C", "2i", 0.4715, 0.887, 0.6561], ["C", "2i", 0.463, 0.1589, 0.6673], ["N", "2i", 0.0246, 0.0427, 0.8414], ["N", "2i", 0.1881, 0.0768, 0.9112], ["N", "2i", 0.3331, 0.0475, 0.2897], ["N", "2i", 0.332, 0.0897, 0.9743], ["N", "2i", 0.384, 0.526, 0.8674], ["N", "2i", 0.4326, 0.5847, 0.7868], ["N", "2i", 0.491, 0.3547, 0.298], ["H", "2i", 0.014, 0.2942, 0.8994], ["H", "2i", 0.0697, 0.2051, 0.7253], ["H", "2i", 0.2078, 0.9313, 0.5854], ["H", "2i", 0.2257, 0.6697, 0.6417], ["H", "2i", 0.2555, 0.6408, 0.2433], ["H", "2i", 0.3794, 0.6302, 0.5087], ["H", "2i", 0.3816, 0.2382, 0.6461], ["Cl", "2i", 0.0372, 0.3346, 0.1754], ["Cl", "2i", 0.1225, 0.2879, 0.501]], "relaxed_in": "r²SCAN+rVV10", "starting_structure": "a measured one from the Crystallography Open Database"}, "ground_state": {"method": "r²SCAN+rVV10", "program": "dft", "energy_above_hull_meV_per_atom": 389, "magnetic_order": "ferromagnetic", "kind_of_order_is_decided_in_this_method": false}, "notes_on_the_results": {"notes": ["Electrons, whose edge lies at the zone-boundary point k = (0, 0, 0.5): 29.2 mₑ at 11° from the normal to the bc plane, 42.8 at 7° from [01−1] and 120 at 11° from [011], with a harmonic mean of 45.5. Their density-of-states mass, that of one band with both spins which would hold as many carriers as all their valleys do, is 10.8 mₑ. At the edge's own wavevector, the next band of its spin lies 0.05 eV higher. Among the states within 0.1 eV of the edge, that vertical distance falls to zero. The other spin's edge lies about 2.06 eV higher.", "The gap of these bands, 1.00 eV, is well under HSE06's, 2.92, but HSE06 can overstate the gaps of such compounds, so either may be the nearer.", "The remaining notes are on the crystal's structure and ground state.", "Its volume ends 5% smaller than in the measured structure from which it began. The calculation leaves out thermal and zero-point expansion.", "The magnetic order is undecided, since the lowest states are too close to rank with confidence."], "on_the_method": {"known_error": "We have no test on magnets or on crystals of molecules or on bands as narrow as its electrons' and holes', whose masses depend strongly on the functional, and whose real carriers often hop as small polarons."}}, "run_times": {"this_property": ["r²SCAN+rVV10 single point with band energies, 5 runs (48 atoms, 80 k-points, spin-polarised): from 79 s (bands at 33 k-points) to 6.9 min (bands at 320 k-points) on 16 vCPUs (Intel Xeon), summing to 16 min.", "BoltzTraP2, band interpolation and Boltzmann transport (48 atoms, 8 bands, 354 irreducible k-points): 7 s on 4 vCPUs (AMD EPYC).", "Together these used 4.2 vCPU-hours."]}}